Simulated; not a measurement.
{"formula": "Ba3OS2", "space_group": "C2/c", "property": "relaxed structure and formation energy", "method": {"name": "r²SCAN+rVV10", "program": "dft"}, "notes": ["The hull is built from a list of measured and predicted phases of these elements, in the same method. Most of those were relaxed by a learned potential and then loosely by DFT, which in a few left the potential's cell as it was.", "A label such as Ba1 counts that element's sites, in the structure's order.", "The formation energy is relative to bcc Ba, O₂ molecules and orthorhombic S₈.", "Our list of phases has no other structure of this formula, so none was compared.", "The gap in r²SCAN+rVV10 is typically 20 to 30% too narrow, by our tests."], "structure": {"cell": {"a": 6.846, "b": 13.933, "c": 15.253, "beta": 95.2}, "sites": [["Ba", "4e", 0, 0.0217, 0.25], ["Ba", "4e", 0, 0.3953, 0.25], ["Ba", "8f", 0.1766, 0.3195, 0.8698], ["Ba", "8f", 0.2323, 0.0969, 0.5274], ["O", "8f", 0.22, 0.4938, 0.8432], ["S", "8f", 0.24, 0.102, 0.9278], ["S", "8f", 0.2217, 0.2094, 0.3429]], "relaxed_in": "r²SCAN+rVV10", "before_relaxation": {"source": "a calculated one from the Alexandria database", "space_group": "C2/c", "cell": {"a": 7.457, "b": 13.889, "c": 15.027, "beta": 94.2}, "sites": [["Ba", "4e", 0, 0.0246, 0.25], ["Ba", "4e", 0, 0.3924, 0.25], ["Ba", "8f", 0.1507, 0.3252, 0.8722], ["Ba", "8f", 0.1957, 0.1007, 0.5282], ["O", "8f", 0.2217, 0.4982, 0.8404], ["S", "8f", 0.2177, 0.1022, 0.9253], ["S", "8f", 0.2344, 0.2091, 0.3403]]}}, "values": {"formation_energy_eV_per_atom": -2.469, "energy_above_hull_meV_per_atom": 107, "cohesive_energy_eV_per_atom": 5.08, "band_gap_eV": 3.12, "gap_is_direct": false, "least_direct_gap_eV": 3.15, "density_g_per_cm3": 4.51, "volume_Å3_per_atom": 30.19, "magnetic_order": "none", "dimensions_of_bonding": 3, "is_polar": false, "nearest_neighbours_Å": {"Ba–O": 2.44, "Ba–S": 3.13}, "neighbours": {"Ba1": "2 O at 2.50 Å (170° apart) and 4 S (2 at 3.28 and 2 at 3.50 Å)", "Ba2": "2 O at 2.51 Å (104° apart) and 4 S (2 at 3.26 and 2 at 3.38 Å) [BaO₂S₄ octahedron, uneven bonds, angles 75 to 104°]", "Ba3": "1 O at 2.48 Å, 5 S (4 at 3.13 to 3.40 and 1 at 3.81 Å) and 1 Ba at 3.72 Å [BaOS₅ octahedron, uneven bonds, angles 66 to 105°]", "Ba4": "1 O at 2.44 Å and 5 S at 3.16 to 3.62 Å [BaOS₅ octahedron, uneven bonds, angles 78 to 103°]", "O": "4 Ba at 2.44 to 2.51 Å", "S1": "7 Ba at 3.16 to 3.62 Å", "S2": "7 Ba (6 at 3.13 to 3.40 and 1 at 3.81 Å)"}, "shortest_distances_of_other_pairs_Å": {"Ba–Ba": 3.71}, "lowest_mixture_of_other_formulas": [{"formula": "BaS", "space_group": "Fm-3m", "share_of_atoms": 0.667, "formation_energy_eV_per_atom": -2.448, "structure_is_from": "the Materials Project"}, {"formula": "BaO", "space_group": "Fm-3m", "share_of_atoms": 0.333, "formation_energy_eV_per_atom": -2.831, "structure_is_from": "the Materials Project"}], "energy_above_that_mixture_meV_per_atom": 107}, "notes_on_the_results": {"notes": ["DFT reaches this structure both by itself and after a learned potential has taken the relaxation's first steps. No distortion of lower symmetry was looked for, except any that an order of spins or orbitals brings, so the crystal may be unstable against one.", "Through its 1 to 2 O and 4 to 5 S, each Ba shares faces with 1 to 4 Ba, edges with 3 to 10 Ba, and corners with 10 to 12 Ba (Ba–S/O–Ba 102 to 164°).", "No moments survive from a start with parallel spins.", "The band gap is indirect, from the zone-boundary point k = (0.5, 0.5, −0.5) to the zone-boundary point k = (0, 1, 0). The least direct gap lies at a point near k = (0, 0.8, 0). Here k is in the reciprocal axes of the conventional cell."], "on_the_method": {"known_error": "On compounds with a large volume per atom in our tests, it missed measured formation enthalpies by 0.06 eV per atom and volumes by 1.7% on average. Its competing phases and elements may have used any of our builds. Put on one zero, their energies agreed within 0.13 meV per atom in nine of ten, but about one magnetic run in fifty ended in another state."}}, "run_times": {"relaxation_and_ground_state": ["The learned potential PET-MAD, first guess at the structure, which DFT may not use (24 atoms): 13 s on 4 vCPUs (AMD EPYC).", "r²SCAN+rVV10 single point, 3 runs (24 atoms): from 9 s (16 k-points, spin-polarised) to 16 s (75 k-points) on 16 vCPUs, summing to 35 s.", "r²SCAN+rVV10 relaxation, 3 runs (24 atoms): from 7 s (12 k-points, 2 steps) to 12 s (12 k-points, 5 steps) on 16 vCPUs (AMD EPYC), summing to 30 s.", "r²SCAN+rVV10 single point with band energies, 3 runs (24 atoms, 16 k-points): from 9 s (bands at 9 k-points) to 18 s (bands at 40 k-points) on 16 vCPUs (AMD EPYC), summing to 38 s.", "Together these used 28 vCPU-minutes."]}}